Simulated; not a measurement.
{"material": "amorphous SiO₂/largely crystalline HfO₂ with an oxide layer of P, at 3.6×10¹⁴ cations/cm²", "family": "thinner and thicker dipole layers between amorphous silica and largely crystalline hafnia", "design": {"dopant": "P", "codopant": null, "share": 50, "cations": 4}, "added_cations_1e14_per_cm2": {"P": 3.63}, "method": "Learned potentials made this structure. NEP89 quenched the two films, and PET-MAD relaxed them, and then, with every mass set to 25 u, melted the middle of the stack at 5000 K, held it at 3200 K for 4.5 ps, cooled it to 1400 K in 9 ps and then to 100 K, and relaxed it. r²SCAN at 500 eV (PAW, Γ point, dipole correction) then relaxed it for up to 12 steps, towards 0.12 eV/Å. Atoms tagged 0 stayed where the potentials put them, and those tagged 2 moved as one body. The undoped stacks' and crystalline oxides' values were calculated beforehand in the DFT code, with the same PAW files. A threshold shift is the vacuum step of a blank, which is the same stack with a layer of HfO₂, less this stack's. In trials with P alone, at eight cations a cell, no chain of bonds joined the silica to the hafnia in 3 of 16 cells. The shift of such a cell is that of two separate faces with the oxide between them, and not of a bonded gate stack. The blank's layer has as many cations as this one. What HSE06 adds to the blank is taken from a blank with eight. No cell was tested for whether bonds still join the silica to the hafnia.", "check_against_measurements": "At this dose the method failed its check. With La, Al and Y, mean shifts from the blank were 0.165 V off, where predicting no shift gives 0.166, though the three came out in the measured order. From the stack with no layer, which wasn't the check's zero, they were 0.05 V off. The measured values were interpolated or scaled from other doses, and the other elements and quantities are unchecked at this one. No measured shift was compared for P.", "limits": "There is no silicon channel, gate metal or fixed charge, and the layer was put at the interface by hand. The potentials have no explicit long-range electrostatics. PET-MAD's energies favour large dipoles more than r²SCAN's do, so it probably exaggerates differences between layers. The slab's free faces can set its gap. The melt's height is fixed by an assumed volume for each oxide, which the added thickness mostly repeats.", "note": "This is one small glass. Its step scatters from glass to glass by 0.6 to 1.2 V, depending on the layer, so only the mean of many is a prediction. A state's shares are as the DFT code divides it among the atoms, and another division would give other shares.", "zero_of_the_shifts": "The blank only adds HfO₂ to HfO₂, which should shift nothing, yet its vacuum step lies 0.21 ± 0.05 V from that of the stack with no layer, for an unknown cause. So the zero of these shifts is unsure by about that much, and those from the blank were mostly more negative than the measured ones.", "threshold_shift_of_all_cells_V": {"mean": -0.43, "standard_error": 0.091, "cells": 123, "mean_from_the_stack_with_no_layer": -0.207}, "r2SCAN": {"vacuum_step_hafnia_less_silica_eV": -2.661, "slab_gap_eV": 3.295, "highest_filled_state_shares": {"O": 0.96, "Si": 0.01, "Hf": 0.0, "P": 0.03}, "lowest_empty_state_shares": {"O": 0.46, "Si": 0.01, "Hf": 0.53, "P": 0.0}, "threshold_shift_V": 1.601, "largest_force_left_eV_per_angstrom": 0.085, "dopants": {"P": {"effective_coordination_number": 3.85, "oxygen_bond_angstrom": 1.536, "share_of_its_oxygens_on_Si": 0.4, "share_of_its_oxygens_on_Hf": 0.4}}, "Si_O_Si_bridges": 43, "oxygens_on_one_Si": 11, "O_O_bonds": 0}, "structure_from_the_learned_potentials": {"cell_angstrom": [10.5, 10.5, 28.0], "elements": "O O Si O O O O Si Si O O Si O O O Si O O Si Si Si O O Si O O O Si O O Si Si O O O O O Si Si O O O Si Si O O Si O O Si O O O O O O O O O Si O Si Si O O O O Si Si O O Si Hf O O O Hf Hf O O O Hf O Hf O Hf Hf O O Hf Hf O O O O Hf O O O O Hf Hf O Hf Hf O O O O O O O O O Hf Hf Hf Hf O O O O O Hf O O Hf O O O O Hf O O O Hf Hf O O O Hf O O O O O P P O P O O P O O O O O", "tags": "10001011101011000110110111110011001110110101000100010101111001010000100011221212111121222222212221121212211211221112122212211111111212221122122111111111111111", "positions_angstrom": [[9.5, 0.559, 13.781], [0.514, 7.755, 7.823], [7.578, 5.099, 5.862], [5.448, 2.96, 7.216], [10.472, 9.377, 10.084], [6.96, 9.418, 5.645], [8.45, 7.83, 10.71], [8.922, 1.417, 12.534], [3.414, 0.067, 9.234], [1.35, 4.02, 5.277], [2.507, 7.44, 13.848], [0.034, 3.964, 6.262], [1.018, 1.48, 10.051], [1.871, 5.737, 11.836], [3.249, 5.728, 5.508], [6.077, 6.374, 8.116], [7.47, 6.648, 5.288], [10.264, 6.532, 9.838], [10.193, 0.467, 9.893], [3.808, 7.034, 6.272], [4.901, 2.992, 10.971], [7.298, 1.386, 12.867], [5.039, 7.69, 5.443], [8.883, 9.574, 14.23], [0.152, 7.791, 12.25], [6.841, 9.77, 10.729], [5.774, 1.649, 10.358], [5.695, 5.959, 11.018], [6.71, 7.757, 7.549], [0.316, 5.029, 7.453], [6.102, 0.203, 9.595], [1.698, 7.28, 12.452], [4.504, 6.445, 7.646], [2.979, 3.756, 7.349], [7.738, 9.69, 15.332], [2.93, 0.229, 10.803], [9.272, 3.016, 12.554], [4.164, 3.02, 8.173], [10.038, 7.898, 10.72], [10.182, 8.877, 14.973], [4.05, 3.232, 5.025], [2.083, 5.997, 9.047], [5.555, 2.891, 5.61], [0.269, 8.891, 16.484], [9.461, 0.794, 8.456], [3.743, 1.508, 8.581], [9.966, 0.881, 6.926], [4.79, 9.774, 9.343], [0.534, 10.145, 6.614], [2.902, 4.169, 5.758], [2.411, 9.718, 8.353], [6.478, 6.161, 9.633], [6.595, 4.036, 5.098], [5.721, 4.403, 11.522], [0.008, 2.388, 6.65], [8.097, 8.973, 12.95], [6.234, 7.243, 11.941], [4.188, 6.234, 10.624], [2.354, 7.929, 11.052], [0.559, 6.25, 8.464], [9.084, 4.483, 5.696], [7.308, 8.463, 11.607], [1.488, 8.949, 7.267], [4.57, 3.761, 9.518], [8.576, 0.774, 6.116], [6.12, 1.372, 5.434], [6.996, 5.216, 7.397], [7.029, 0.372, 6.371], [2.631, 6.388, 10.511], [2.605, 8.134, 6.382], [6.599, 0.377, 7.995], [6.583, 7.89, 5.924], [10.417, 2.709, 15.954], [2.685, 8.944, 19.27], [6.343, 5.546, 22.967], [1.424, 0.298, 21.161], [3.939, 3.669, 18.829], [2.535, 9.045, 21.443], [5.362, 2.738, 17.922], [9.201, 3.796, 20.962], [7.887, 5.682, 19.272], [9.163, 7.425, 18.661], [6.852, 0.222, 17.659], [9.054, 4.006, 18.861], [3.901, 2.048, 22.931], [1.313, 5.591, 17.62], [10.448, 0.295, 22.548], [3.954, 0.299, 20.967], [9.149, 2.048, 22.922], [2.538, 2.048, 21.452], [7.785, 5.545, 21.439], [9.148, 5.551, 22.918], [6.344, 9.041, 22.967], [2.789, 1.993, 19.208], [1.092, 2.046, 22.975], [5.199, 0.292, 22.552], [3.951, 3.795, 20.968], [0.375, 7.36, 17.134], [8.08, 2.181, 19.245], [6.67, 3.793, 21.16], [3.889, 7.226, 18.853], [5.198, 7.293, 22.545], [8.089, 9.014, 19.4], [5.199, 3.794, 22.553], [7.787, 2.045, 21.445], [2.578, 5.514, 19.274], [5.046, 5.404, 18.799], [1.421, 3.796, 21.162], [9.596, 9.291, 17.555], [1.534, 9.875, 16.77], [9.198, 7.295, 20.956], [6.671, 0.294, 21.158], [1.927, 2.576, 15.355], [10.324, 5.722, 18.963], [6.931, 2.103, 16.941], [10.446, 3.796, 22.55], [3.942, 6.972, 15.238], [2.535, 5.548, 21.445], [1.09, 5.548, 22.969], [9.202, 0.3, 20.96], [7.865, 7.277, 17.115], [3.949, 7.293, 20.961], [6.344, 2.042, 22.971], [2.015, 0.218, 18.564], [2.987, 6.847, 17.011], [2.903, 4.072, 17.09], [8.845, 0.317, 18.733], [4.937, 8.637, 15.596], [6.163, 1.998, 15.047], [1.154, 4.866, 15.636], [7.106, 3.761, 13.631], [10.446, 7.295, 22.542], [5.592, 7.804, 18.155], [1.418, 7.296, 21.151], [3.901, 9.044, 22.918], [7.785, 9.044, 21.437], [6.53, 5.758, 17.499], [1.39, 1.401, 12.543], [6.669, 7.295, 21.15], [1.093, 9.042, 22.967], [6.548, 8.945, 16.691], [9.15, 9.046, 22.913], [3.899, 5.548, 22.923], [9.015, 1.58, 16.787], [3.495, 4.675, 14.705], [0.17, 3.65, 17.663], [2.469, 4.013, 15.553], [8.662, 4.151, 13.461], [5.083, 2.433, 12.762], [6.343, 2.377, 13.571], [9.224, 3.775, 14.862], [8.826, 5.512, 13.006], [2.119, 1.489, 11.273], [5.58, 5.957, 15.83], [0.252, 0.835, 18.806], [7.707, 4.046, 17.277], [3.175, 2.634, 11.174], [9.152, 0.895, 11.061]]}, "structure_after_r2SCAN": {"cell_angstrom": [10.5, 10.5, 28.0], "elements": "O O Si O O O O Si Si O O Si O O O Si O O Si Si Si O O Si O O O Si O O Si Si O O O O O Si Si O O O Si Si O O Si O O Si O O O O O O O O O Si O Si Si O O O O Si Si O O Si Hf O O O Hf Hf O O O Hf O Hf O Hf Hf O O Hf Hf O O O O Hf O O O O Hf Hf O Hf Hf O O O O O O O O O Hf Hf Hf Hf O O O O O Hf O O Hf O O O O Hf O O O Hf Hf O O O Hf O O O O O P P O P O O P O O O O O", "tags": "10001011101011000110110111110011001110110101000100010101111001010000100011221212111121222222212221121212211211221112122212211111111212221122122111111111111111", "positions_angstrom": [[9.139, 0.643, 13.95], [0.514, 7.755, 7.823], [7.578, 5.099, 5.862], [5.448, 2.96, 7.216], [10.348, 9.374, 10.081], [6.96, 9.418, 5.645], [8.27, 7.836, 10.576], [8.656, 1.421, 12.561], [3.386, 0.081, 9.239], [1.35, 4.02, 5.277], [2.039, 7.415, 13.842], [0.034, 3.964, 6.262], [0.922, 1.466, 10.077], [1.675, 5.691, 11.812], [3.249, 5.728, 5.508], [6.077, 6.374, 8.116], [7.47, 6.648, 5.288], [10.154, 6.525, 9.769], [10.104, 0.469, 9.923], [3.808, 7.034, 6.272], [4.789, 3.015, 10.935], [7.023, 1.344, 12.85], [5.039, 7.69, 5.443], [8.46, 9.587, 14.246], [-0.148, 7.712, 12.177], [6.788, 9.848, 10.697], [5.714, 1.695, 10.33], [5.6, 5.959, 11.035], [6.71, 7.757, 7.549], [0.316, 5.029, 7.453], [6.046, 0.257, 9.56], [1.377, 7.219, 12.396], [4.504, 6.445, 7.646], [2.979, 3.756, 7.349], [7.214, 9.586, 15.237], [2.88, 0.249, 10.795], [8.941, 3.034, 12.588], [4.164, 3.02, 8.173], [9.854, 7.888, 10.623], [9.705, 8.841, 14.988], [4.05, 3.232, 5.025], [2.054, 5.996, 9.077], [5.555, 2.891, 5.61], [-0.338, 8.86, 16.529], [9.461, 0.794, 8.456], [3.743, 1.508, 8.581], [9.966, 0.881, 6.926], [4.758, 9.788, 9.345], [0.534, 10.145, 6.614], [2.902, 4.169, 5.758], [2.411, 9.718, 8.353], [6.37, 6.14, 9.647], [6.595, 4.036, 5.098], [5.638, 4.401, 11.533], [0.008, 2.388, 6.65], [7.946, 9.051, 12.842], [6.137, 7.276, 11.913], [4.069, 6.252, 10.77], [2.142, 7.902, 11.081], [0.559, 6.25, 8.464], [9.084, 4.483, 5.696], [7.171, 8.494, 11.512], [1.488, 8.949, 7.267], [4.526, 3.811, 9.498], [8.576, 0.774, 6.116], [6.12, 1.372, 5.434], [6.996, 5.216, 7.397], [7.029, 0.372, 6.371], [2.522, 6.375, 10.564], [2.605, 8.134, 6.382], [6.599, 0.377, 7.995], [6.583, 7.89, 5.924], [9.803, 2.238, 15.965], [1.92, 8.851, 19.209], [5.562, 5.454, 22.876], [0.643, 0.206, 21.07], [3.187, 3.623, 18.734], [1.754, 8.953, 21.352], [4.577, 2.637, 17.843], [8.42, 3.704, 20.871], [7.174, 5.563, 19.208], [8.468, 7.333, 18.597], [6.094, 0.09, 17.561], [8.362, 3.882, 18.731], [3.12, 1.956, 22.84], [0.618, 5.506, 17.499], [9.668, 0.202, 22.457], [3.173, 0.206, 20.876], [8.369, 1.955, 22.831], [1.757, 1.955, 21.361], [7.004, 5.453, 21.348], [8.367, 5.458, 22.827], [5.564, 8.949, 22.876], [2.011, 1.966, 19.169], [0.311, 1.954, 22.884], [4.419, 0.2, 22.461], [3.171, 3.703, 20.877], [-0.221, 7.354, 17.186], [7.278, 2.081, 19.167], [5.89, 3.701, 21.069], [3.198, 7.158, 18.76], [4.418, 7.201, 22.454], [7.32, 8.898, 19.308], [4.418, 3.702, 22.462], [7.006, 1.953, 21.354], [1.836, 5.445, 19.191], [4.32, 5.33, 18.74], [0.641, 3.704, 21.07], [8.917, 9.213, 17.538], [0.823, 9.972, 16.798], [8.418, 7.202, 20.865], [5.89, 0.202, 21.066], [1.238, 2.595, 15.25], [9.579, 5.584, 18.81], [6.181, 2.003, 16.926], [9.666, 3.703, 22.459], [3.361, 6.827, 15.203], [1.754, 5.455, 21.354], [0.31, 5.456, 22.878], [8.422, 0.207, 20.869], [7.219, 7.147, 17.045], [3.168, 7.201, 20.87], [5.563, 1.95, 22.88], [1.255, 0.189, 18.648], [2.344, 6.798, 16.949], [2.192, 4.029, 17.004], [8.068, 0.218, 18.67], [4.395, 8.497, 15.454], [5.69, 1.854, 14.959], [0.61, 5.023, 15.503], [6.77, 3.675, 13.721], [9.665, 7.203, 22.451], [4.904, 7.717, 18.042], [0.637, 7.204, 21.059], [3.12, 8.951, 22.826], [7.004, 8.952, 21.346], [5.844, 5.658, 17.461], [1.376, 1.391, 12.557], [5.888, 7.203, 21.059], [0.312, 8.95, 22.876], [5.952, 8.818, 16.564], [8.37, 8.954, 22.822], [3.119, 5.456, 22.832], [8.228, 1.394, 16.807], [2.908, 4.581, 14.633], [-0.527, 3.501, 17.498], [1.791, 4.018, 15.436], [8.321, 4.083, 13.587], [4.819, 2.414, 12.662], [6.022, 2.303, 13.538], [8.838, 3.548, 14.956], [8.502, 5.481, 13.274], [2.045, 1.498, 11.259], [4.99, 5.796, 15.761], [-0.526, 0.83, 18.75], [6.991, 3.927, 17.211], [3.038, 2.678, 11.05], [9.082, 0.89, 11.139]]}, "run_times": ["melt and quench of 2 cells with the learned potential PET-MAD, 64 runs (158 atoms): 2,179 to 6,415 s each on 4 vCPUs (AMD EPYC, Intel Xeon).", "r²SCAN relaxation, 128 runs (158 atoms): 103 to 735 s each on 16 vCPUs (AMD EPYC, Intel Xeon).", "HSE06 single point, 4 runs (158 atoms): 361 to 470 s each on 16 vCPUs (AMD EPYC)."]}